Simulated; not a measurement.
{"formula": "Li2Ni(CO3)2", "space_group": "P2_1/c", "property": "refractive index and optical absorption", "method": {"name": "r²SCAN+U by independent particles, moved to HSE06's gap, without excitons, local fields, phonons or spin–orbit coupling", "program": "dft", "known_error": "We have no test on magnets, and in our tests on 54 other crystals with direct gaps over 1.2 eV, it missed the refractive index measured below the gap by 3% on average."}, "notes": ["In a magnet one shift for all transitions is crude, and those within an ion's own shell, which colour many such crystals, are missing.", "The onsets share the error of HSE06's gap. In our tests on 44 magnetic insulators of 3d metals, HSE06 missed the measured gap, mostly an edge of absorption, by 0.7 eV on average, and was usually too wide.", "Coordinates of k are in the reciprocal axes of the conventional cell.", "The remaining notes are on the crystal's structure and ground state.", "In our tests on oxides of divalent Mn or Ni, the gap in r²SCAN with a U was mostly too narrow, by up to 1.8 eV.", "r²SCAN+U can choose the wrong magnetic order, or give one to a crystal that really has none."], "caution": "The crystal's structure or ground state is in some doubt; see the notes after the results.", "values": {"refractive_index_at_long_wavelengths": 1.64, "electronic_permittivity": 2.7, "refractive_index_at_589_nm": 1.66, "refractive_index_at_589_nm_by_polarisation": {"at 36° from c": 1.54, "at 13° from a": 1.69, "along b": 1.74}, "birefringence_at_long_wavelengths": 0.189, "birefringence_at_589_nm": 0.2, "abbe_number": 53, "onset_of_direct_absorption_at_1_per_μm_eV": 6.0, "onset_above_band_gap_eV": 0.72, "onset_of_direct_absorption_at_10_per_μm_eV": 6.12, "direct_absorption_at_589_nm_per_μm": 0, "efficiency_of_an_ideal_solar_cell_0.5_μm_thick_by_direct_absorption_percent": 0.0}, "structure": {"cell": {"a": 5.044, "b": 7.728, "c": 6.125, "beta": 112.79}, "sites": [["Li", "4e", 0.3563, 0.0524, 0.662], ["Ni", "2a", 0, 0, 0], ["C", "4e", 0.1531, 0.7377, 0.8674], ["O", "4e", 0.088, 0.2452, 0.6073], ["O", "4e", 0.256, 0.5911, 0.8363], ["O", "4e", 0.2904, 0.6199, 0.3835]], "relaxed_in": "r²SCAN+U (U = 2.4 eV on Ni)", "starting_structure": "a calculated one from the Materials Project"}, "ground_state": {"method": "r²SCAN+U", "program": "dft", "energy_above_hull_meV_per_atom": 55, "magnetic_order": "ferromagnetic", "kind_of_order_is_decided_in_this_method": false}, "notes_on_the_results": {"notes": ["Every transition is moved up by 1.29 eV, which makes the least direct gap 5.97 eV, as in HSE06. The band gap in HSE06 is 5.27 eV, and without a phonon or the flip of a spin nothing is absorbed between the two.", "The transition across r²SCAN+U's least direct gap, at a point near k = (0.5, 0.4, 0), is weak: its Kane energy 2|p|²/m is 0.12 eV, as a mean over polarisations. That is summed over the 2 transitions within about 0.03 eV of the lowest. The first transition at that point whose mean Kane energy is 1 eV or more lies 0.18 eV higher.", "Some polarisation reaches 1 per μm at 5.97 eV, and at 6.06 eV all of them do, a spread of 0.08 eV. The first polarisation lies along b and the last at 47° from a, 90° apart.", "Up to 13 eV, the mean ε₂, smoothed by 0.1 eV, has peaks of 1.6 at 6.3 eV and 3.1 at 9.3 eV.", "The remaining notes are on the crystal's structure and ground state.", "The crystal's relaxation began in space group P1 with 22 atoms in the primitive cell, and ended within 0.03 Å of the higher symmetry of space group P2_1/c.", "The magnetic order is undecided, since the lowest states are too close to rank with confidence."]}, "run_times": {"this_property": ["HSE06 single point with band energies (22 atoms, 24 k-points, bands at 7 k-points, spin-polarised): 71 s on 16 vCPUs (Intel Xeon).", "r²SCAN+U single point with independent-particle optics (22 atoms, 192 k-points, 134 bands, k·p interpolation between the k-points, spin-polarised): 29 s on 16 vCPUs (AMD EPYC).", "r²SCAN+U single point with independent-particle optics (22 atoms, 192 k-points, 1 k-point for the optics, 47 empty bands, spin-polarised): 27 s on 16 vCPUs (AMD EPYC).", "Together these used 34 vCPU-minutes."]}}